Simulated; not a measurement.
{"formula": "Pd2Cu3Zn4", "space_group": "C2/m", "property": "electric field gradients and quadrupole couplings", "method": {"name": "r²SCAN", "program": "our DFT code", "known_error": "In our tests on 74 crystals, 83 quadrupole couplings of various elements lay typically 10% from the measured ones, and within 25% four times in five, though small ones can be far off."}, "notes": ["The gradients are for atoms at rest. Vzz is the tensor's principal value of largest size. A coupling is the size of eQVzz/h, for the isotope's tabulated quadrupole moment Q (Stone, IAEA, INDC(NDS)-0833, 2021). A site's number counts its element's sites in the structure's order.", "The gradient at Pd is what is left of large parts that cancel. In our repeats of gradients over 0.3 × 10²¹ V/m² that passed our other checks, our DFT code's and VASP's sizes differed by over a quarter at 3 of 36 sites of Pd and 12 of 55 of Pt."], "caution": "Some of these results are doubtful; see the notes after them.", "values": {"sites": {"Pd": {"Vzz_1e21_V_per_m2": 3.31, "asymmetry": 0.47, "isotope": "105Pd", "quadrupole_coupling_size_MHz": 52.9, "highest_NQR_line_MHz": 15.3}, "Cu1": {"Vzz_1e21_V_per_m2": 4.16, "asymmetry": 0.09, "Vzz_axis": "at 47° to its shortest bond (to Zn)", "isotope": "63Cu", "quadrupole_coupling_size_MHz": 22.2, "highest_NQR_line_MHz": 11.1}, "Cu2": {"Vzz_1e21_V_per_m2": -1.56, "asymmetry": 0.88, "Vzz_axis": "at 49° to its shortest bond (to Zn)", "isotope": "63Cu", "quadrupole_coupling_size_MHz": 8.31, "highest_NQR_line_MHz": 4.66}, "Zn1": {"Vzz_1e21_V_per_m2": 1.89, "asymmetry": 0.31, "isotope": "67Zn", "quadrupole_coupling_size_MHz": 5.56, "highest_NQR_line_MHz": 1.64}, "Zn2": {"Vzz_1e21_V_per_m2": -2.58, "asymmetry": 0.04, "isotope": "67Zn", "quadrupole_coupling_size_MHz": 7.6, "highest_NQR_line_MHz": 2.28}}}, "structure": {"cell": {"a": 8.05, "b": 3.827, "c": 7.907, "beta": 104.58}, "sites": [["Pd", "4i", 0.3322, 0, 0.7813], ["Cu", "2a", 0, 0, 0], ["Cu", "4i", 0.3367, 0, 0.4419], ["Zn", "4i", 0.0098, 0, 0.341], ["Zn", "4i", 0.3357, 0, 0.1132]], "relaxed_in": "r²SCAN", "starting_structure": "a calculated one from the Alexandria database"}, "ground_state": {"method": "r²SCAN", "program": "our DFT code", "energy_above_hull_meV_per_atom": 26, "magnetic_order": "none"}, "notes_on_the_results": {"notes": ["By Löwdin's projections, Cu1's d orbitals hold 9.82 electrons, and dxy + dx²−y² − (dxz + dyz)/2 − dz² is 0.00, with z along the axis of Vzz; Cu2's d orbitals hold 9.82 electrons, and dxy + dx²−y² − (dxz + dyz)/2 − dz² is 0.00, with z along the axis of Vzz. These counts move charge from anions to cations, so they compare only between sites with like neighbours, and to about 0.03 electron. A positive imbalance makes Vzz more positive, but uneven p orbitals, which aren't counted, often outweigh it.", "At Pd, Zn1 and Zn2, a coarser mesh of k-points may change the gradient by up to a quarter, or by 0.04 × 10²¹ V/m² where it is small.", "Where the asymmetry is near 1, Vzz's sign and axis say little."]}, "run_times": {"this_property": ["Our DFT code, r²SCAN single point with electric field gradients, 2 runs (9 atoms): 28 s (1,600 k-points) and 60 s (3,388 k-points) on 16 vCPUs (AMD EPYC).", "Our DFT code, r²SCAN single point (9 atoms, 768 k-points): 21 s on 16 vCPUs (AMD EPYC).", "Together these used 29 vCPU-minutes."]}}